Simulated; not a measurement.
{"formula": "Nb2CoP", "space_group": "P2_1/m", "property": "Bader charges", "method": {"name": "r²SCAN, with Bader's analysis of the density", "program": "our DFT code", "known_error": "In our tests on over 100 crystals, our DFT code's and VASP's mean charges of an element differed by 0.01 e in the median, and by about 0.3 e at most, in perchlorates, where our DFT code's match a calculation with all the electrons."}, "notes": ["A Bader charge is not an oxidation state: in a salt it's usually smaller, and in an alloy it also counts how the atoms share the space.", "Our own script averages the atoms' charges, and gives any maximum of the density on a bond between two like atoms of a non-metal or metalloid to those atoms.", "Electrons between the atoms, as in an electride, count as an atom's unless the density has a maximum there.", "The remaining notes are on the crystal's structure and ground state.", "r²SCAN puts the magnetic metals Cr, Fe and Co too low in energy beside many of their compounds, so one that has been made can seem unstable, most of all where that element is among its competing phases.", "r²SCAN can give a metal moments that are too large, or that the real one lacks, and can choose the wrong order."], "caution": "The crystal's structure or ground state is in some doubt; see the notes after the results.", "values": {"mean_charges_e": {"Nb": 1.14, "Co": -0.91, "P": -1.38}, "mean_basin_volumes_Å3": {"Nb": 14.0, "Co": 13.6, "P": 16.3}}, "structure": {"cell": {"a": 4.967, "b": 3.515, "c": 7.062, "beta": 110.52}, "sites": [["Nb", "2e", 0.225, 0.25, 0.4262], ["Nb", "2e", 0.7247, 0.25, 0.9264], ["Co", "2e", 0.6439, 0.25, 0.2925], ["P", "2e", 0.144, 0.25, 0.7866]], "relaxed_in": "r²SCAN", "starting_structure": "a calculated one from the Alexandria database"}, "ground_state": {"method": "r²SCAN", "program": "our DFT code", "energy_above_hull_meV_per_atom": 13, "magnetic_order": "ferromagnetic", "kind_of_order_is_decided_in_this_method": false}, "notes_on_the_results": {"notes": ["The remaining notes are on the crystal's structure and ground state.", "The magnetic order is undecided, since the lowest states are too close to rank with confidence."]}, "run_times": {"this_property": ["Our DFT code, r²SCAN single point with Bader charges (8 atoms, 960 k-points, spin-polarised): 69 s on 16 vCPUs (AMD EPYC)."]}}